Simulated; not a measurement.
{"formula": "ZnBe3Te4", "space_group": "P-43m", "property": "thermal expansion", "method": {"name": "the quasi-harmonic approximation to first order (Grüneisen's relation), by finite displacements in r²SCAN", "program": "The DFT code for the forces and stresses, with our own scripts for the phonons and their sums", "known_error": "In our test of r²SCAN on 31 insulators without moments, mostly simple and all bonded in three dimensions, the mean coefficient near 300 K was typically 9% from the measured one, and nine in ten were within 20%."}, "notes": ["The phonons are frozen waves at 2 special wavevectors, in supercells of up to 32 atoms, with the crystal pulled and pushed by up to 0.8%.", "The modes and the stiffness are kept as at 0 K, so above 300 K a real crystal's coefficient usually rises further than these do.", "The full quasi-harmonic approximation, which lets the crystal soften as it swells and here, as a simplification, takes each frequency as a straight line in the strain, tends to overshoot in insulators.", "In our test, a finer set of wavevectors typically moved the Grüneisen parameter of a group of modes by under 0.1, but by up to 0.4, and its mean frequency by up to 6%.", "The listed modes are at the volume of 0 K, and their Grüneisen parameters are for pressure from all sides. A single mode's is less sure than a group's, above all at a low frequency.", "Left out are defects, melting and other changes of phase, and any anharmonicity beyond the modes' shift with strain.", "A mean coefficient is over the directions, and at one temperature unless a range is named. The bulk moduli are Reuss's bound. Those at 0 and 300 K are the static lattice's at those temperatures' volumes, so they have only the softening that comes from swelling. The modes are grouped by frequency, and their Grüneisen parameters are weighted by heat capacity. Those, the thermal pressures and any compliances are at the volume of 0 K with zero-point motion, and the mean coefficient is the thermal pressure over three times the modulus there.", "Wavevectors q are in the reciprocal axes of the conventional cell.", "The values leave out spin–orbit coupling.", "The remaining notes are on the crystal's structure and ground state.", "The gap in r²SCAN is typically 20 to 30% too narrow, by our tests.", "With spin–orbit coupling a gap in r²SCAN is usually too narrow, so it needn't be nearer the real one than the gap without."], "structure": {"cell": {"a": 5.777}, "sites": [["Zn", "1a", 0, 0, 0], ["Be", "3c", 0, 0.5, 0.5], ["Te", "4e", 0.2595, 0.2595, 0.2595]], "relaxed_in": "r²SCAN", "starting_structure": "a calculated one, made by putting other elements into a structure from the Materials Project or the Crystallography Open Database and relaxing it with the learned potential PET-OMat"}, "values": {"mean_linear_expansion_at_300_K_1e-6_per_K": 8.7, "mean_linear_expansion_by_temperature_1e-6_per_K": {"100 K": 3.6, "200 K": 7.1, "300 K": 8.7, "400 K": 9.5, "500 K": 9.9, "700 K": 10.3, "1000 K": 10.5, "1300 K": 10.6}, "mean_linear_expansion_from_300_to_1000_K_1e-6_per_K": 10.0, "fully_quasi_harmonic_expansion_at_300_K_1e-6_per_K": 9.0, "mean_gruneisen_parameter_at_300_K": 0.98, "mean_frequency_by_third_of_the_modes_cm-1": {"lowest": 80, "middle": 189, "highest": 430}, "gruneisen_parameter_by_third_of_the_modes": {"lowest": 0.2, "middle": 1.3, "highest": 1.6}, "part_of_mean_expansion_by_third_of_the_modes_1e-6_per_K": {"lowest": 0.8, "middle": 4.2, "highest": 3.8}, "thermal_pressure_at_300_K_MPa_per_K": 1.5, "zero_point_swelling_percent_of_volume": 0.7, "volume_at_300_K_Å3_per_atom": 24.38, "density_at_300_K_g_per_cm3": 5.13, "static_bulk_modulus_GPa": 57, "bulk_modulus_at_0_K_GPa": 56, "bulk_modulus_at_300_K_GPa": 55, "heat_capacity_at_constant_pressure_at_300_K_J_per_K_mol_atoms": 22.0, "specific_heat_at_300_K_J_per_g_K": 0.292, "calculated_wavevectors": [{"at": "q = (1/4, 1/4, 0)", "percent_of_zone": 50.0, "modes_as_cm-1_and_gruneisen_parameter": [[43, 0.1], [57, 0.5], [81, 0.9], [83, -0.2], [86, 0.2], [95, 0.4], [96, 0.1], [99, 0.2], [118, 0.3], [136, 1.1], [137, 1.1], [146, 1.2], [193, 1.65], [194, 1.65], [205, 1.54], [382, 1.93], [383, 1.93], [391, 1.86], [411, 1.79], [413, 1.78], [444, 1.54], [457, 1.3], [462, 1.24], [474, 1.09]]}, {"at": "q = (1/2, 1/4, 1/4)", "percent_of_zone": 50.0, "modes_as_cm-1_and_gruneisen_parameter": [[61, -0.2], [70, 0.2], [71, 0.0], [76, 0.4], [83, 0.1], [84, 0.0], [95, 0.4], [105, 0.5], [127, 1.0], [131, 1.1], [140, 0.9], [147, 1.1], [194, 1.63], [194, 1.63], [205, 1.53], [391, 1.84], [406, 1.72], [409, 1.75], [409, 1.83], [412, 1.8], [440, 1.37], [442, 1.32], [448, 1.49], [467, 1.17]]}]}, "ground_state": {"method": "r²SCAN", "program": "dft", "energy_above_hull_meV_per_atom": 17, "magnetic_order": "none"}, "notes_on_the_results": {"notes": ["The wavevectors were chosen by the learned potentials PET-OMAD and PET-MAD, which give 7.2 and 9.2 × 10⁻⁶/K for the mean coefficient at 300 K, on structures that the potentials relaxed and DFT didn't. In our tests such a set typically missed a denser one's mean coefficient by 1%, and one time in ten by 4%.", "Modes with a negative Grüneisen parameter cancel under 1% of what the rest adds to the mean coefficient.", "In DFT the crystal has no imaginary mode at the wavevectors that were calculated for these numbers, near the volume that zero-point motion gives it. It is stable throughout the zone in the learned potentials PET-OMAD, PET-MAD and PET-OMat, on structures that the potentials relaxed and DFT didn't.", "A separate calculation of its harmonic spectrum, by frozen waves, found no imaginary mode at its own wavevectors."]}, "run_times": {"this_property": ["The learned potential PET-OMAD, relaxation, and quasi-harmonic phonons in supercells (8-atom unit cell): 29 s on 4 vCPUs (Intel Xeon).", "The learned potential PET-MAD, relaxation, and quasi-harmonic phonons in supercells (8-atom unit cell): 80 s on 4 vCPUs (Intel Xeon).", "The learned potential PET-OMat, relaxation, and quasi-harmonic phonons in supercells (8-atom unit cell): 47 s on 4 vCPUs (Intel Xeon).", "r²SCAN single point, 8 runs (8 atoms, 108 k-points): 8 to 10 s each on 4 vCPUs (Intel Xeon), summing to 69 s.", "r²SCAN single point, 28 runs (32 atoms): from 20 s (32 k-points) to 63 s (36 k-points) on 16 vCPUs, summing to 14 min.", "Together these used 4.1 vCPU-hours."]}}